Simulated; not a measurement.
{"formula": "Ba2LaPaAs4", "space_group": "P2/m", "property": "orbital make-up of the electronic states", "method": {"name": "r²SCAN+rVV10, with Löwdin's projections of the states", "program": "our DFT code", "known_error": "In our tests on 61 crystals, our DFT code and VASP agreed within 0.05 eV on a centre and 1 point on a share nine times in ten, but another choice of orbitals often changes a share by 10 to 60% of itself, and typically moves a centre by 0.1 eV, or by 0.3 for an early metal's d and 0.7 for a metal's p."}, "notes": ["Our DFT code projects the states on free atoms' orbitals, made orthogonal by Löwdin's method, and our own script averages over energy, so counts and shares are approximate.", "A shell's centre is the mean energy of the middle 80% of its filled states, over all its element's atoms, and its marks are the means around their 10% and 90% points. Its count includes its share of the bonds, so a formally empty shell has one too.", "Energies are from the valence-band top, and states are counted down to −12 eV, or −17 for Ba 5p, La 5d, Pa 6d, As 4s and As 4p. A shell may have gaps between its marks, so its centre is a mean and needn't be a level. Weight in a distant band can pull a mark far out, and the centre too.", "In reality the 5f states of Pa are much changed by spin–orbit coupling and by correlation, which are left out, so their figures are only a rough guide.", "The shares of the highest filled and the lowest empty state are means over any states that are degenerate with them. Those within 0.3 eV can differ, since a flatter band nearby can outweigh that state.", "The rest of the states lies in shells that aren't named, such as most elements' outer s, or in no orbital, as between the atoms. Most metals' empty p shells aren't projected on, so their neighbours' counts and shares take in part of that weight.", "The empty d shell of Ba is projected on for the shares, and not for the counts.", "The d shells of Ba, La and Pa are wide enough to take in part of the neighbours' states, so their weight in the filled states can be too high.", "The f shell of La is empty in the free atom, so its count is mixed in from other states, and its weight in the filled states depends much on the projection.", "These states are calculated without spin–orbit coupling, which would split Ba 5p.", "The remaining notes are on the crystal's structure and ground state.", "Few compounds of Pa have been made, so a missing competing phase is likelier than usual."], "caution": "The crystal's structure or ground state is in some doubt; see the notes after the results.", "values": {"filled_shells": {"Ba 5p": {"electrons_per_atom": 6.0, "centre_eV": -13.11, "lower_mark_eV": -13.5, "upper_mark_eV": -12.2}, "La 5d": {"electrons_per_atom": 1.9, "centre_eV": null, "lower_mark_eV": null, "upper_mark_eV": -0.9}, "La 4f": {"electrons_per_atom": 0.2, "centre_eV": -1.0, "lower_mark_eV": -4.2, "upper_mark_eV": -0.4}, "Pa 6d": {"electrons_per_atom": 2.9, "centre_eV": null, "lower_mark_eV": null, "upper_mark_eV": -1.3}, "Pa 5f": {"electrons_per_atom": 1.6, "centre_eV": -0.98, "lower_mark_eV": -2.4, "upper_mark_eV": -0.5}, "As 4s": {"electrons_per_atom": 1.6, "centre_eV": -9.49, "lower_mark_eV": -10.4, "upper_mark_eV": -8.9}, "As 4p": {"electrons_per_atom": 4.1, "centre_eV": -1.54, "lower_mark_eV": -2.7, "upper_mark_eV": -0.7}}, "shares_within_0.3_eV_of_the_valence_band_top_percent": {"As 4p": 70, "Ba 5d": 9, "Pa 5f": 8, "La 4f": 5, "La 5d": 2, "Pa 6d": 2, "the rest": 3}, "shares_within_0.3_eV_of_the_conduction_band_bottom_percent": {"Ba 5d": 43, "Pa 6d": 19, "La 5d": 15, "Pa 5f": 15, "As 4p": 4, "the rest": 3}, "shares_of_the_highest_filled_state_percent": {"As 4p": 77, "Ba 5d": 12, "La 4f": 7, "Pa 6d": 1, "the rest": 4}, "shares_of_the_lowest_empty_state_percent": {"Ba 5d": 51, "Pa 6d": 29, "La 5d": 15, "As 4p": 2, "the rest": 3}}, "structure": {"cell": {"a": 7.604, "b": 4.398, "c": 7.873, "beta": 108.74}, "sites": [["Ba", "1a", 0, 0, 0], ["Ba", "1e", 0.5, 0.5, 0], ["La", "1f", 0, 0.5, 0.5], ["Pa", "1g", 0.5, 0, 0.5], ["As", "2m", 0.2581, 0, 0.7115], ["As", "2n", 0.2804, 0.5, 0.2939]], "relaxed_in": "r²SCAN+rVV10", "starting_structure": "a calculated one from the Alexandria database"}, "ground_state": {"method": "r²SCAN+rVV10", "program": "our DFT code", "energy_above_hull_meV_per_atom": 4, "magnetic_order": "none"}, "notes_on_the_results": {"notes": ["Part of La 5d lies far down, among the s bands, which pull its lower mark down to −8.9 eV, and can pull its centre too, which comes out at −2.28 eV, so neither is given as a value.", "Part of Pa 6d lies far down, among the s bands, which pull its lower mark down to −9.7 eV, and can pull its centre too, which comes out at −3.01 eV, so neither is given as a value.", "The highest energy at which Ba 5p holds most of the states is −12.55 eV, and the next band begins 2.05 eV above that.", "The remaining notes are on the crystal's structure and ground state.", "In r²SCAN+rVV10, a gap as narrow as this crystal's is often half the real one, or less."]}, "run_times": {"this_property": ["Our DFT code, r²SCAN+rVV10 single point with density of states, 2 runs (8 atoms, 112 k-points, 832-point k-mesh for the density of states): 46 to 67 s each on 16 vCPUs (Intel Xeon).", "Of these, the runs added for the analysis of the shells (methods run: r²SCAN+rVV10) used 18 vCPU-minutes.", "Of these, the runs added for the analysis of the band edges (methods run: r²SCAN+rVV10) used 12 vCPU-minutes.", "A calculation may also rest on runs that weren't added for it."]}}